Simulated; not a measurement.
{"formula": "LiCa4F10", "space_group": "C2/m", "property": "magnetic ground state among collinear orders", "method": {"name": "r²SCAN", "program": "dft", "known_error": "On insulators without a U in our tests, it told rightly whether a magnet has a net moment or is an antiferromagnet in 124 of 135, missed measured ordered moments by 0.4 μB on average, and gave an order to 9 of 22 that really have none. Its competing phases and elements may have used any of our builds. Put on one zero, their energies agreed within 0.13 meV per atom in nine of ten, but about one magnetic run in fifty ended in another state."}, "notes": ["The moments are spins alone, and a site's is that within a sphere whose radius is about 0.4 of its atom's shortest bond.", "A label such as F4 counts that element's sites, in the structure's order.", "Where the moments lie on non-metals, the gap in r²SCAN can be far narrower than a hybrid functional's."], "caution": "Some of these results are doubtful; see the notes after them.", "values": {"magnetic_order": "ferromagnetic", "kind_of_order_is_decided_in_this_method": false, "net_moment_μB_per_formula_unit": 1.0, "magnetisation_T": 0.061, "site_moments_μB": {"F4": 0.47}, "list_of_orders_from_another_structure_or_filling": [{"order": "spins opposed in 1/3 of the F4–F4 pairs at 2.31 Å, 2/3 at 4.49 Å and all at 14.21 Å", "energy_meV_per_magnetic_atom": -9.1}, {"order": "parallel spins", "energy_meV_per_magnetic_atom": 0}, {"order": "spins opposed in none of the F4–F4 pairs at 2.31 Å, none at 4.49 Å and all at 14.21 Å", "energy_meV_per_magnetic_atom": 0.0}, {"order": "spins opposed in 2/3 of the F4–F4 pairs at 2.31 Å, none at 4.49 Å and all at 14.21 Å", "energy_meV_per_magnetic_atom": 2.6}]}, "structure": {"cell": {"a": 6.667, "b": 3.837, "c": 14.935, "beta": 96.39}, "sites": [["Li", "2a", 0, 0, 0], ["Ca", "4i", 0.1932, 0, 0.6059], ["Ca", "4i", 0.4205, 0, 0.1825], ["F", "4i", 0.0727, 0, 0.1284], ["F", "4i", 0.1532, 0, 0.4471], ["F", "4i", 0.2332, 0, 0.7644], ["F", "4i", 0.3699, 0, 0.0216], ["F", "4i", 0.4603, 0, 0.341]], "relaxed_in": "r²SCAN", "starting_structure": "a calculated one from the Alexandria database"}, "ground_state": {"method": "r²SCAN", "program": "dft", "energy_above_hull_meV_per_atom": 34}, "notes_on_the_results": {"notes": ["By their coarse meshes of k-points, the list's energies can be several meV off.", "The runs in the list of orders had another structure, spin state or filling of the orbitals than the ground state, so their energies don't measure the coupling of its spins.", "The crystal's relaxation began in space group R-3m with 15 atoms in the primitive cell, and didn't keep that symmetry.", "The magnetic order is undecided, since an order that lay near or below parallel spins in rougher runs has no final run on this structure. The values are for the lowest that has one.", "This is the lowest state found from 16 collinear starts. The list's distances and energies, per magnetic atom, are from rougher runs with fewer k-points, on one structure from earlier in the search, far from the final one. With the two compared states relaxed and with the full k-points, the best other state of short period (spins opposed in 2/3 of the pairs at 2.31 Å, none at 4.49 Å and all at 14.21 Å) lies 4.5 meV per magnetic atom higher. An order that turns over less often, as with two layers up and two down, or unevenly, as with one spin in four, lies closer to parallel spins, at +2.2 meV per magnetic atom with the full k-points, but isn't counted as the best other state. The list leaves out further states, from +7.0 up. In the list, the states at 0 and 0.0 are metals. The atoms that count as magnetic here are 1/5 of the F.", "Parallel spins gain 191 meV per magnetic atom by a distortion that changes the crystal's symmetry, to which an opposed order led.", "Another order, which lay level with parallel spins in the rougher runs, has no final run on this state's structure. So their lead may be smaller."]}}